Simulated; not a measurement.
{"formula": "Mg3MnSe4", "space_group": "P2/c", "property": "refractive index and optical absorption", "method": {"name": "r²SCAN by independent particles, moved to HSE06's gap, without excitons, local fields, phonons or spin–orbit coupling", "program": "dft", "known_error": "We have no test on magnets, and in our tests on 54 other crystals with direct gaps over 1.2 eV, it missed the refractive index measured below the gap by 3% on average."}, "notes": ["In a magnet one shift for all transitions is crude, and those within an ion's own shell, which colour many such crystals, are missing.", "The onsets share the error of HSE06's gap. In our tests on eight chalcogenides of divalent manganese, HSE06 missed the measured gap by 0.3 eV on average, and was about 1 eV too narrow in the one oxide.", "The remaining notes are on the crystal's structure and ground state.", "r²SCAN can choose the wrong magnetic order, or give one to a crystal that really has none."], "caution": "The crystal's structure or ground state is in some doubt; see the notes after the results.", "structure": {"cell": {"a": 6.693, "b": 7.734, "c": 6.694, "beta": 109.42}, "sites": [["Mg", "2e", 0, 0.1248, 0.25], ["Mg", "2e", 0, 0.6254, 0.25], ["Mg", "2f", 0.5, 0.3747, 0.25], ["Mn", "2f", 0.5, 0.8747, 0.25], ["Se", "4g", 0.2504, 0.3746, 0.5005], ["Se", "4g", 0.2512, 0.1243, 0.9999]], "relaxed_in": "r²SCAN", "starting_structure": "a calculated one from the Alexandria database"}, "values": {"refractive_index_at_long_wavelengths": 2.51, "electronic_permittivity": 6.28, "refractive_index_at_589_nm": 2.65, "birefringence_at_long_wavelengths": 0.003, "birefringence_at_589_nm": 0.005, "abbe_number": null, "onset_of_direct_absorption_at_1_per_μm_eV": 3.07, "onset_above_band_gap_eV": 0.7, "onset_of_direct_absorption_at_10_per_μm_eV": 3.71, "direct_absorption_at_589_nm_per_μm": 0, "efficiency_of_an_ideal_solar_cell_0.5_μm_thick_by_direct_absorption_percent": 3.1}, "ground_state": {"method": "r²SCAN", "program": "dft", "energy_above_hull_meV_per_atom": 25, "magnetic_order": "antiferromagnetic"}, "notes_on_the_results": {"notes": ["Every transition is moved up by 0.45 eV, which makes the least direct gap 2.72 eV, as in HSE06. The band gap in HSE06 is 2.37 eV, and without phonons nothing is absorbed between the two.", "The transition across r²SCAN's least direct gap is forbidden or nearly so: its Kane energy 2|p|²/m is under 0.01 eV. The first transition at that point whose mean Kane energy is 1 eV or more lies 1.90 eV higher.", "Direct absorption that is under 1 per μm, but can still matter in a thick piece, begins at the least direct gap of 2.72 eV.", "Some polarisation reaches 1 per μm at 3.03 eV, and at 3.20 eV all of them do, a spread of 0.17 eV. The first polarisation lies at 33° from a and the last along b, 90° apart.", "Up to 10 eV, the mean ε₂, smoothed by 0.1 eV, has peaks of 11 at 6.6 eV and 9.0 at 8.0 eV.", "The mean index rises by 0.1226 from 656 to 486 nm, for an Abbe number of 13.5, which doesn't count, since the crystal absorbs at or near those wavelengths.", "Sunlight (AM1.5G) offers 7.8 mA/cm² above the band gap of 2.37 eV, of which a film 500 nm thick on a mirror, with no reflection at its front, absorbs 1.7 by direct transitions. With only the radiative loss of a perfect absorber with that gap, a film's efficiency would be 3.1%. With so indirect a gap a real film also absorbs with a phonon's help, as silicon does, and could be far more efficient.", "The remaining notes are on the crystal's structure and ground state.", "Another structure of this formula, one built by analogy with a form of Cd₃MnSe₄, in space group Pmn2_1, lies 17 meV per atom below the crystal.", "Without a U, the gap in r²SCAN of a compound with moments on an open d shell can be several times too narrow."]}, "run_times": {"this_property": ["HSE06 single point with band energies (32 atoms, 12 k-points, bands at 4 k-points, spin-polarised): 63 s on 32 vCPUs (AMD EPYC).", "PBEsol+U single point (32 atoms, 9 k-points, spin-polarised): 19 s on 4 vCPUs (Intel Xeon).", "HSE06 single point (32 atoms, 12 k-points, spin-polarised): 53 s on 32 vCPUs (AMD EPYC).", "r²SCAN single point with independent-particle optics (32 atoms, 63 k-points, 363 bands, k·p interpolation between the k-points, spin-polarised): 3.3 min on 16 vCPUs (AMD EPYC).", "r²SCAN single point with independent-particle optics (32 atoms, 63 k-points, 1 k-point for the optics, 71 empty bands, spin-polarised): 3.1 min on 16 vCPUs (Intel Xeon).", "Together these used 2.8 vCPU-hours."]}}